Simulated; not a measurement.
{"formula": "RbNaCeO3", "space_group": "P2_1/m", "property": "spin–orbit splittings at the band edges", "method": {"name": "r²SCAN with spin–orbit coupling", "program": "dft", "known_error": "In our tests on 11 semiconductors with no atom heavier than tellurium, r²SCAN's split-off energies were typically 5% under the measured ones (in Carrier and Wei, arXiv:cond-mat/0403409), while its gaps are usually too narrow, and its spin splittings have had only one test against measurement (Sakano et al., arXiv:1205.3005)."}, "notes": ["The bands, and so the gap, were made self-consistent with spin–orbit coupling, with no atom moved.", "The crystal has an inversion, which with time reversal keeps every level twofold, so no band's spins are split.", "Coordinates of k are in the reciprocal axes of the conventional cell.", "The remaining notes are on the crystal's structure and ground state.", "The gap in r²SCAN is typically 20 to 30% too narrow, by our tests."], "values": {"r²SCAN_gap_without_the_coupling_eV": 2.49, "r²SCAN_gap_with_the_coupling_eV": 2.4, "valence_top_at": "zone-boundary point k = (0, 0, 0.5)", "conduction_bottom_at": "zone-boundary point k = (0.5, 0, 0)", "valence_spin_splitting_meV": 0, "valence_spin_splitting_coefficient_α_eV_Å": 0, "conduction_spin_splitting_meV": 0, "conduction_spin_splitting_coefficient_α_eV_Å": 0}, "structure": {"cell": {"a": 6.825, "b": 3.641, "c": 9.13, "beta": 103.34}, "sites": [["Rb", "2e", 0.1138, 0.25, 0.1762], ["Na", "2e", 0.821, 0.25, 0.4659], ["Ce", "2e", 0.385, 0.25, 0.8268], ["O", "2e", 0.0968, 0.25, 0.674], ["O", "2e", 0.5238, 0.25, 0.2833], ["O", "2e", 0.6811, 0.25, 0.0187]], "relaxed_in": "r²SCAN", "starting_structure": "a calculated one from the Alexandria database"}, "ground_state": {"method": "r²SCAN", "program": "dft", "energy_above_hull_meV_per_atom": 63, "magnetic_order": "none"}, "notes_on_the_results": {"notes": ["Without the coupling, neither edge is a threefold level that lies clear of the other bands, so no split-off energy is given."]}, "run_times": {"this_property": ["r²SCAN+SOC single point with band energies (12 atoms, 48 k-points, with a search for the band edges over many further k-points): 11 s on 16 vCPUs (Intel Xeon)."]}}